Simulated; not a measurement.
{"formula": "Tl3La2NdTe6", "space_group": "C2/m", "property": "electric field gradients and quadrupole couplings", "method": {"name": "r²SCAN+rVV10", "program": "our DFT code", "known_error": "In our tests on 74 crystals, 83 quadrupole couplings of various elements lay typically 10% from the measured ones, and within 25% four times in five, though small ones can be far off."}, "notes": ["The gradients are for atoms at rest. Vzz is the tensor's principal value of largest size. A coupling is the size of eQVzz/h, for the isotope's tabulated quadrupole moment Q (Stone, IAEA, INDC(NDS)-0833, 2021). A site's number counts its element's sites in the structure's order.", "Spin–orbit coupling is left out, which can move the gradients at and beside Tl and Te. In our tests it moved some heavy elements' by next to nothing, and Bi's in Bi₂Se₃ by over half.", "We haven't compared a gradient at Tl1 and Tl2 with measurement, so the known error doesn't cover it.", "Any hyperfine field from the 4f moments of Nd is left out.", "The remaining notes are on the crystal's structure and ground state.", "Nd is calculated as trivalent, with its 4f electrons held in the core, so their moment and levels are left out. Its PAW file is pslibrary's, regenerated with an added f projector that was set by agreement with VASP.", "Without spin–orbit coupling, a narrow gap in r²SCAN+rVV10 of a compound of Sb, Te, Hg or Tl can be too wide as well as too narrow.", "The ground state's values with spin–orbit coupling are our DFT code's without it, plus the changes that VASP finds in r²SCAN, since our DFT code can't add it with our PAW files that hold 4f electrons in the core."], "caution": "Some of these results are doubtful; see the notes after them.", "values": {"sites": {"Tl1": {"Vzz_1e21_V_per_m2": -2.48, "asymmetry": 0.84}, "Tl2": {"Vzz_1e21_V_per_m2": -2.25, "asymmetry": 0.31}, "La": {"Vzz_1e21_V_per_m2": 0.81, "asymmetry": 0.2, "Vzz_axis": "at 54° to its shortest bond (to Te)", "isotope": "139La", "quadrupole_coupling_size_MHz": 4.03, "highest_NQR_line_MHz": 0.861}, "Nd": {"Vzz_1e21_V_per_m2": null}, "Te1": {"Vzz_1e21_V_per_m2": 3.3, "asymmetry": 0.44}, "Te2": {"Vzz_1e21_V_per_m2": 3.23, "asymmetry": 0.41}}}, "structure": {"cell": {"a": 7.964, "b": 13.793, "c": 8.476, "beta": 108.25}, "sites": [["Tl", "2a", 0, 0, 0], ["Tl", "4g", 0, 0.3325, 0], ["La", "4h", 0, 0.1665, 0.5], ["Nd", "2d", 0, 0.5, 0.5], ["Te", "4i", 0.2461, 0, 0.7257], ["Te", "8j", 0.2394, 0.3354, 0.7244]], "relaxed_in": "r²SCAN+rVV10", "starting_structure": "a calculated one from the Alexandria database"}, "ground_state": {"method": "r²SCAN+rVV10", "program": "our DFT code", "energy_above_hull_meV_per_atom": 0, "magnetic_order_without_4f_moments": "none"}, "notes_on_the_results": {"notes": ["In 10²¹ V/m², Vzz comes out as +0.26 (asymmetry 0.56) at Nd. That isn't given as a value, since the 4f electrons are frozen as a round shell, which leaves out their own gradient.", "Where the asymmetry is near 1, Vzz's sign and axis say little."]}, "run_times": {"this_property": ["Our DFT code, r²SCAN+rVV10 single point with electric field gradients (12 atoms, 100 k-points): 17 s on 16 vCPUs (Intel Xeon)."]}}